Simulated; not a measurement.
{"formula": "La4Si2O7Se3", "space_group": "I4_1/amd", "property": "point defect", "of": {"defect": "La vacancy", "site": ["La", "16h", 0, 0.0094, 0.3343]}, "method": {"name": "HSE06 supercell at one k-point, with the atoms held where r²SCAN left them after a search in PBEsol, and corrected for its size", "program": "VASP 6.6.1, with our DFT code for the band gap and the permittivities, and pydefect 0.10.1 for the correction", "known_error": "This sort of defect wasn't checked systematically, but donors' levels deeper than 0.1 eV were 0.3 eV from measured ones on average, and anion vacancies' 0.5 eV; it binds localised holes less deeply than our study in r²SCAN, by up to 2 eV in the widest gaps."}, "notes": ["At a charge of −1 or above, the vacancy's holes can bond the anions around it in many ways. So further starting structures brought those anions together, or moved one towards the empty site. The most promising new structures, if any, were also relaxed in r²SCAN, and count where it finds them clearly lower. A still lower one isn't ruled out. Much of the conduction-band bottom lies on La, whose 4f levels r²SCAN misplaces, so the defect's levels are less sure than usual.", "Only the nearest neighbours are listed, so longer bonds may be left out.", "The remaining notes are on the crystal's structure and ground state.", "The gap in r²SCAN is typically 20 to 30% too narrow, by our tests."], "caution": "Some of these results are doubtful; see the notes after them.", "structure": {"origin_choice": 2, "cell": {"a": 12.307, "c": 14.75}, "sites": [["La", "16g", 0.1719, 0.4219, 0.875], ["La", "16h", 0, 0.0094, 0.3343], ["Si", "16h", 0, 0.1266, 0.0944], ["O", "8e", 0, 0.25, 0.1376], ["O", "16h", 0, 0.0274, 0.1698], ["O", "32i", 0.1155, 0.1098, 0.0421], ["Se", "4a", 0, 0.75, 0.125], ["Se", "4b", 0, 0.25, 0.375], ["Se", "16f", 0.3529, 0, 0]], "relaxed_in": "r²SCAN", "starting_structure": "a calculated one from the Materials Project"}, "values": {"host_band_gap_eV": 3.33, "stable_charges": null, "transition_levels": [{"charges": "+1/-1", "above_valence_band_eV": null, "below_conduction_band_eV": null}, {"charges": "-1/-3", "above_valence_band_eV": 0.8, "below_conduction_band_eV": 2.53}]}, "ground_state": {"method": "r²SCAN", "program": "our DFT code", "energy_above_hull_meV_per_atom": 0, "magnetic_order": "none"}, "notes_on_the_results": {"notes": ["Charges from +1 to −3 were calculated, in a supercell of 64 atoms whose images lie 11.4 Å apart. There, at one mean-value k-point, away from Γ, VASP relaxed 32 defect structures with PBEsol, and then, with r²SCAN, the best at each charge that the defect held. A relaxation stops, often at its first step in the second functional, once it is predicted to gain under 4 meV more in the first or 8 meV in the second, and that gain is counted. One that runs out of steps may have up to 50 meV left. The size correction (after Kumagai and Oba) uses a static permittivity of 17.6 to 18.1 by axis. Of two sites it is on the one that is lowest at a charge of −3, by 0.70 eV in PBEsol. Its other charges were started only there, and on another site its levels may differ.", "VASP then ran HSE06 on four of the defect's structures and on the perfect cell, with the atoms held. Those are the states that were stable in r²SCAN or might become so, and the hybrid hasn't tested any other charge. The valence-band top is the perfect cell's highest level, moved by r²SCAN's step from its k-point to the true top, and the gap of 3.3 eV is HSE06's by our DFT code.", "As the Fermi level rises through the gap, the defect's charge seems to go from +1 to −1, then −3. (+1/−1) isn't settled: at a charge of 0, its hole might trap itself in so polar a crystal, and no distortion that would trap it was calculated. Whatever that state's energy, the charges +1 and −1 cross 0.72 eV above the valence-band top and 2.61 eV below the conduction-band bottom, so the acceptor level is at least that deep. The charge of +1 may not be stable at all, since the state at a charge of 0 may lie lower. (−1/−3) lies 0.80 eV above the valence-band top and 2.53 eV below the conduction-band bottom. It takes more than one electron at once, but there the charge −2 lies 0.08 eV higher, so near that a negative U isn't shown.", "Counting from the valence-band top, the study from r²SCAN's energies, in the same gap, has (+1/−2) unsettled at 0.54 eV; (−2/−3) at 1.05 eV. That study's energy at a charge of −2 isn't plain r²SCAN's, whose self-interaction tends to spread a carrier. The trapped hole's energy is taken from its orbital, as calculated in the same structure without that carrier.", "At a charge of −3, its 3 nearest O (at first 2.44 to 2.55 Å away) move about 0.35 Å outwards. At a charge of −1, its 3 nearest O (at first 2.44 to 2.55 Å away) move by 0.2 to 0.4 Å outwards, and two Se have formed a bond of 2.41 Å. At a charge of +1, one Se atom nearby moves 2.5 Å, into the empty site, and then has 2 Se at 2.37 Å.", "With self-interaction taken out, the study in r²SCAN traps a hole 1.05 eV from the valence-band top, at a charge of −2. Methods can differ by half an eV or more on such a carrier, even on one structure.", "HSE06 often makes so wide a gap too narrow, by a few tenths of an eV or, in the widest, by over 2 eV, so levels may lie further from one edge or both than is given, and one just inside the true gap may be missed."]}, "run_times": {"this_property": ["Our DFT code, r²SCAN single point (64 atoms, 2×2×2 k-mesh): 23 s on 4 vCPUs (AMD EPYC).", "Our DFT code, HSE06 single point with band energies (64 atoms, 2×2×2 k-mesh, bands at 1 k-point): 14 min on 32 vCPUs (AMD EPYC).", "Our DFT code, r²SCAN single point with band energies (64 atoms, 16 k-points, bands at 4 k-points): 23 s on 16 vCPUs (AMD EPYC).", "Our DFT code, r²SCAN DFPT Γ-point phonons, permittivity and Born charges with their ground state (64 atoms, 16 k-points, further k-points of its own for the field's response): 5.2 min on 16 vCPUs (AMD EPYC).", "pydefect, finite-size charge corrections, 47 runs: 1 to 5 s each on 4 vCPUs, summing to 1.9 min.", "Its runs, timed or not, include those on the perfect crystal, and the semilocal search for the defect's structures."]}}